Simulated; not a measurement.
{"formula": "In5Bi", "space_group": "C2/m", "property": "Bader charges", "method": {"name": "r²SCAN, with Bader's analysis of the density", "program": "our DFT code", "known_error": "In our tests on over 100 crystals, our DFT code's and VASP's mean charges of an element differed by 0.01 e in the median, and by about 0.3 e at most, in perchlorates, where our DFT code's match a calculation with all the electrons."}, "notes": ["Sites are numbered by element in the order of the structure's list, and are given only where an element's atoms differ by 0.05 e or more.", "A Bader charge is not an oxidation state: in a salt it's usually smaller, and in an alloy it also counts how the atoms share the space.", "Our own script averages the atoms' charges, and gives any maximum of the density on a bond between two like atoms of a non-metal or metalloid to those atoms.", "Electrons between the atoms, as in an electride, count as an atom's unless the density has a maximum there.", "The values leave out spin–orbit coupling."], "caution": "The crystal's structure or ground state is in some doubt; see the notes after the results.", "values": {"mean_charges_e": {"In": 0.05, "Bi": -0.26}, "charges_of_unlike_sites_e": {"In1": 0.09, "In2": 0.06, "In3": 0.03}, "mean_basin_volumes_Å3": {"In": 27.1, "Bi": 32.9}}, "structure": {"cell": {"a": 10.648, "b": 5.717, "c": 6.164, "beta": 116.2}, "sites": [["In", "2a", 0, 0, 0], ["In", "4i", 0.3297, 0, 0.3264], ["In", "4i", 0.3389, 0, 0.8325], ["Bi", "2c", 0, 0, 0.5]], "relaxed_in": "r²SCAN", "starting_structure": "a calculated one from the Alexandria database"}, "ground_state": {"method": "r²SCAN", "program": "our DFT code", "energy_above_hull_meV_per_atom": 54, "magnetic_order": "none"}, "notes_on_the_results": {"notes": ["The remaining notes are on the crystal's structure and ground state.", "The crystal's relaxation moved far from the starting structure."]}, "run_times": {"this_property": ["Our DFT code, r²SCAN single point with Bader charges (6 atoms, 560 k-points): 30 s on 4 vCPUs (Intel Xeon)."]}}